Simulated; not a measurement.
{"formula": "SrYPd2In4", "space_group": "Amm2", "property": "relaxed structure and formation energy", "method": {"name": "r²SCAN", "program": "dft", "known_error": "On alloys and other crystals with few anions or none in our tests, it missed measured formation enthalpies by 0.05 eV per atom and volumes by 1.5% on average. Its competing phases and elements may have used any of our builds. Put on one zero, their energies agreed within 0.13 meV per atom in nine of ten, but about one magnetic run in fifty ended in another state."}, "notes": ["A learned potential took the relaxation's first steps, and DFT finished it. No distortion of lower symmetry was looked for, except any that an order of spins or orbitals brings, so the crystal may be unstable against one.", "The hull is built from a list of measured and predicted phases of these elements, in the same method. Most of those were relaxed by a learned potential and then loosely by DFT, which in a few left the potential's cell as it was.", "In our tests the cohesive energies of 22 transition metals missed by 0.4 eV per atom on average, and a compound carries its elements' errors in proportion.", "The states at the Fermi level are averaged over about 0.1 eV.", "A label such as Pd1 counts that element's sites, in the structure's order.", "Our list of phases has no other structure of this formula, so none was compared."], "values": {"formation_energy_eV_per_atom": -0.705, "energy_above_hull_meV_per_atom": 29, "cohesive_energy_eV_per_atom": 3.67, "band_gap_eV": 0.0, "states_at_fermi_level_per_eV_per_atom": 0.49, "unenhanced_sommerfeld_coefficient_mJ_per_K2_per_mol_of_atoms": 1.15, "density_g_per_cm3": 7.6, "volume_Å3_per_atom": 23.18, "magnetic_order": "none", "dimensions_of_bonding": 3, "is_polar": true, "nearest_neighbours_Å": {"Pd–In": 2.76, "Sr–Pd": 3.0, "Y–Pd": 3.0}, "neighbours": {"Sr": "3 Pd (1 at 3.00 and 2 at 3.24 Å) and 10 In (4 at 3.37, 2 at 3.45 and 4 at 3.55 Å)", "Y": "3 Pd (1 at 3.00 and 2 at 3.24 Å) and 10 In (4 at 3.31, 2 at 3.39 and 4 at 3.54 Å)", "Pd1": "6 In (2 at 2.81 and 4 at 2.85 Å) and 3 Sr (1 at 3.00 and 2 at 3.24 Å)", "Pd2": "6 In (2 at 2.76 and 4 at 2.80 Å) and 3 Y (1 at 3.00 and 2 at 3.24 Å)", "In1": "3 Pd (1 at 2.76 and 2 at 2.85 Å), 4 In (1 at 3.13, 1 at 3.16 and 2 at 3.30 Å), 2 Y at 3.31 Å and 3 Sr (1 at 3.45 and 2 at 3.55 Å)", "In2": "3 Pd (2 at 2.80 and 1 at 2.81 Å), 4 In (1 at 2.98, 1 at 3.16 and 2 at 3.30 Å), 2 Sr at 3.37 Å and 3 Y (1 at 3.39 and 2 at 3.54 Å)"}, "lowest_mixture_of_other_formulas": [{"formula": "SrPdIn2", "space_group": "Cmcm", "share_of_atoms": 0.5, "formation_energy_eV_per_atom": -0.697, "structure_is_from": "the Materials Project"}, {"formula": "YPdIn2", "space_group": "I4mm", "share_of_atoms": 0.5, "formation_energy_eV_per_atom": -0.771, "structure_is_by_analogy": true}], "energy_above_that_mixture_meV_per_atom": 29}, "structure": {"cell": {"a": 7.702, "b": 4.523, "c": 10.648}, "sites": [["Sr", "2a", 0, 0, 0], ["Y", "2b", 0.5, 0, 0.1385], ["Pd", "2a", 0, 0, 0.2821], ["Pd", "2b", 0.5, 0, 0.8564], ["In", "4c", 0.203, 0, 0.7113], ["In", "4c", 0.3066, 0, 0.4245]], "relaxed_in": "r²SCAN", "before_relaxation": {"source": "a calculated one from the Open Quantum Materials Database", "space_group": "Amm2", "cell": {"a": 7.849, "b": 4.522, "c": 10.607}, "sites": [["Sr", "2a", 0, 0, 0], ["Y", "2b", 0.5, 0, 0.1379], ["Pd", "2a", 0, 0, 0.2834], ["Pd", "2b", 0.5, 0, 0.8546], ["In", "4c", 0.2041, 0, 0.7099], ["In", "4c", 0.3069, 0, 0.4254]]}}, "notes_on_the_results": {"notes": ["The formation energy is relative to fcc Sr (ferromagnetic in r²SCAN, unlike the real metal; the moments lower that metal by about 8 meV per Sr atom), hcp Y (ferromagnetic in r²SCAN, unlike the real metal; the moments lower that metal by about 40 meV per Y atom), fcc Pd (ferromagnetic in r²SCAN, unlike the real metal; the moments lower that metal by about 10 meV per Pd atom) and tetragonal In.", "No lower state came from starting with parallel spins."]}, "run_times": {"relaxation_and_ground_state": ["The learned potential PET-MAD, first guess at the structure, which DFT may not use (8 atoms): 11 s on 4 vCPUs (AMD EPYC).", "r²SCAN single point, 5 runs (8 atoms): from 14 s (192 k-points, light settings) to 41 s (540 k-points) on 4 vCPUs (AMD EPYC), summing to 2.1 min.", "r²SCAN relaxation, 2 runs (8 atoms): 19 s (240 k-points, 6 steps) and 19 s (540 k-points, 4 steps) on 16 vCPUs (AMD EPYC).", "r²SCAN single point with band energies (8 atoms, 240 k-points, bands at 244 k-points): 23 s on 16 vCPUs (AMD EPYC).", "Together these used 25 vCPU-minutes."]}}